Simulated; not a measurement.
{"formula": "Sr2SnGeN", "space_group": "P2_1/m", "property": "electric field gradients and quadrupole couplings", "method": {"name": "r²SCAN+rVV10", "program": "dft", "known_error": "In our tests on 74 crystals, 83 quadrupole couplings of various elements lay typically 10% from the measured ones, and within 25% four times in five, though small ones can be far off."}, "notes": ["The gradients are for atoms at rest. Vzz is the tensor's principal value of largest size. A coupling is the size of eQVzz/h, for the isotope's tabulated quadrupole moment Q (Stone, IAEA, INDC(NDS)-0833, 2021). A site's number counts its element's sites in the structure's order.", "Spin–orbit coupling is left out, which can move the gradients at and beside Sn. In our tests it moved some heavy elements' by next to nothing, and Bi's in Bi₂Se₃ by over half."], "caution": "Some of these results are doubtful; see the notes after them.", "structure": {"cell": {"a": 6.903, "b": 4.157, "c": 9.313, "beta": 110.3}, "sites": [["Sr", "2e", 0.2033, 0.25, 0.4653], ["Sr", "2e", 0.2184, 0.25, 0.861], ["Sn", "2e", 0.7082, 0.25, 0.8243], ["Ge", "2e", 0.5356, 0.25, 0.2883], ["N", "2e", 0.8213, 0.25, 0.3351]], "relaxed_in": "r²SCAN+rVV10", "starting_structure": "a calculated one from the Alexandria database"}, "values": {"sites": {"Sr1": {"Vzz_1e21_V_per_m2": -4.28, "asymmetry": 0.4, "isotope": "87Sr", "quadrupole_coupling_size_MHz": 31.6, "highest_NQR_line_MHz": 5.2}, "Sr2": {"Vzz_1e21_V_per_m2": -3.72, "asymmetry": 0.63, "isotope": "87Sr", "quadrupole_coupling_size_MHz": 27.5, "highest_NQR_line_MHz": 4.42}, "Sn": {"Vzz_1e21_V_per_m2": -17.6, "asymmetry": 0.34}, "Ge": {"Vzz_1e21_V_per_m2": -5.02, "asymmetry": 0.81, "isotope": "73Ge", "quadrupole_coupling_size_MHz": 23.8, "highest_NQR_line_MHz": 3.75}, "N": {"Vzz_1e21_V_per_m2": 3.52, "asymmetry": 0.4, "Vzz_axis": "towards a neighbouring Ge", "isotope": "14N", "quadrupole_coupling_size_MHz": 1.74, "highest_NQR_line_MHz": 1.48}}}, "ground_state": {"method": "r²SCAN+rVV10", "program": "dft", "energy_above_hull_meV_per_atom": 55, "magnetic_order": "none"}, "notes_on_the_results": {"notes": ["By Löwdin's projections, N's p orbital along the axis of Vzz holds 1.27 electrons, and the two across it 1.46 each on average. These counts move charge from anions to cations, so they compare only between sites with like neighbours, and to about 0.03 electron. In our tests an imbalance of under 0.2 electron followed the gradient poorly.", "At Sr1, Sr2, Sn and Ge, a coarser mesh of k-points may change the gradient by up to a quarter, or by 0.04 × 10²¹ V/m² where it is small.", "Where the asymmetry is near 1, Vzz's sign and axis say little."]}, "run_times": {"this_property": ["r²SCAN+rVV10 single point with electric field gradients, 2 runs (10 atoms): 21 s (770 k-points) and 41 s (1,620 k-points) on 16 vCPUs (AMD EPYC).", "r²SCAN+rVV10 single point (10 atoms, 360 k-points): 22 s on 16 vCPUs (AMD EPYC).", "Together these used 22 vCPU-minutes."]}}